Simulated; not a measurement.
{"formula": "LaCuBr4", "space_group": "C2/c", "property": "orbital make-up of the electronic states", "method": {"name": "r²SCAN+rVV10, with Löwdin's projections of the states", "program": "our DFT code", "known_error": "In our tests on 61 crystals, our DFT code and VASP agreed within 0.05 eV on a centre and 1 point on a share nine times in ten, but another choice of orbitals often changes a share by 10 to 60% of itself, and typically moves a centre by 0.1 eV, or by 0.3 for an early metal's d and 0.7 for a metal's p."}, "notes": ["Our DFT code projects the states on free atoms' orbitals, made orthogonal by Löwdin's method, and our own script averages over energy, so counts and shares are approximate.", "A shell's centre is the mean energy of the middle 80% of its filled states, over all its element's atoms, and its marks are the means around their 10% and 90% points. Its count includes its share of the bonds, so a formally empty shell has one too.", "Energies are from the valence-band top, and states are counted down to −12 eV, or −17 for La 5d and Br 4p. A shell may have gaps between its marks, so its centre is a mean and needn't be a level. Weight in a distant band can pull a mark far out, and the centre too.", "The shares of the highest filled and the lowest empty state are means over any states that are degenerate with them. Those within 0.3 eV can differ, since a flatter band nearby can outweigh that state.", "The rest of the states lies in shells that aren't named, such as most elements' outer s, or in no orbital, as between the atoms. Most metals' empty p shells aren't projected on, so their neighbours' counts and shares take in part of that weight.", "The d shell of La is wide enough to take in part of the neighbours' states, so its weight in the filled states can be too high.", "The f shell of La is empty in the free atom, so its count is mixed in from other states, and its weight in the filled states depends much on the projection.", "r²SCAN puts the empty f levels of La too low, so their share of the lowest empty states can be too high.", "These states are calculated without spin–orbit coupling, which would split Br 4p.", "The remaining notes are on the crystal's structure and ground state.", "r²SCAN binds monovalent Cu in halides too weakly against divalent Cu and the metal, by 0.3 to 0.5 eV for each Cu atom in our tests against measurement. So it makes the real CuCl, CuBr and CuI unstable, and halides with less Cu too stable.", "r²SCAN+rVV10 puts Cu's and Ag's filled d levels too high, so such a compound's gap is typically 1 to 2 eV too narrow, and can close."], "structure": {"cell": {"a": 8.178, "b": 12.959, "c": 7.753, "beta": 121.59}, "sites": [["La", "4e", 0, 0.1271, 0.25], ["Cu", "4e", 0, 0.8605, 0.25], ["Br", "8f", 0.0976, 0.2716, 0.5885], ["Br", "8f", 0.2321, 0.0392, 0.0365]], "relaxed_in": "r²SCAN+rVV10", "starting_structure": "a calculated one from the Alexandria database"}, "values": {"filled_shells": {"La 5d": {"electrons_per_atom": 1.6, "centre_eV": null, "lower_mark_eV": null, "upper_mark_eV": -1.6}, "La 4f": {"electrons_per_atom": 0.2, "centre_eV": -2.27, "lower_mark_eV": -3.9, "upper_mark_eV": -0.4}, "Cu 3d": {"electrons_per_atom": 9.8, "centre_eV": -0.87, "lower_mark_eV": -3.1, "upper_mark_eV": -0.3}, "Br 4p": {"electrons_per_atom": 5.4, "centre_eV": -3.23, "lower_mark_eV": -4.5, "upper_mark_eV": -1.5}}, "shares_within_0.3_eV_of_the_valence_band_top_percent": {"Cu 3d": 69, "Br 4p": 27, "La 5d": 1, "La 4f": 1, "the rest": 2}, "shares_within_0.3_eV_of_the_conduction_band_bottom_percent": {"La 4f": 95, "La 5d": 2, "Br 4p": 1, "the rest": 1}, "shares_of_the_highest_filled_state_percent": {"Cu 3d": 62, "Br 4p": 36, "the rest": 2}, "shares_of_the_lowest_empty_state_percent": {"La 4f": 98, "the rest": 2}}, "ground_state": {"method": "r²SCAN+rVV10", "program": "our DFT code", "energy_above_hull_meV_per_atom": 46, "magnetic_order": "none"}, "notes_on_the_results": {"notes": ["Part of La 5d lies far down, among the s bands, which pull its lower mark down to −13.6 eV, and can pull its centre too, which comes out at −4.40 eV, so neither is given as a value."]}, "run_times": {"this_property": ["Our DFT code, r²SCAN+rVV10 single point with density of states (12 atoms, 4×4×4 k-mesh, 9×9×9 k-mesh for the density of states): 45 s on 16 vCPUs (Intel Xeon)."]}}